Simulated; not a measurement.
{"formula": "Fe2O(CO3)2", "space_group": "P321", "property": "effective masses", "method": {"name": "r²SCAN+U without spin–orbit coupling or phonons, as the bare bands' conductivity masses, averaged over each edge's carriers at 300 K", "program": "The DFT code and BoltzTraP2 26.3.1"}, "notes": ["A carrier's mass is the harmonic mean over directions.", "The distance to the next band is the least at one k-point, among the states within 0.1 eV of the edge.", "The moments are held in their order, which a real crystal may have lost at 300 K. Another order, even of nearly the same energy, can halve or double a heavy mass.", "Values are capped at 50 mₑ. A heavier mass is only rough, and the interpolation's noise can make it far too light.", "These masses can depend strongly on the U, and with the same U two codes differed by a quarter in one of our tests. Real carriers in such a crystal may hop as small polarons, which are left out.", "The remaining notes are on the crystal's structure and ground state.", "In our tests on oxides, the gap in r²SCAN with a U missed measured ones by 0.5 eV on average, and was about as often too wide as too narrow.", "r²SCAN+U can choose the wrong magnetic order, or give one to a crystal that really has none."], "caution": "Some of these results are doubtful; see the notes after them.", "values": {"electron_mass_mₑ": "over 50", "electron_masses_by_direction_mₑ": {"in the ab plane": "over 50", "along c": "over 50"}, "electron_density_of_states_mass_mₑ": 28, "effective_density_of_conduction_states_at_300_K_per_cm3": 3.7e+21, "conduction_bottom_at": "M", "distance_to_the_next_conduction_band_of_its_spin_eV": 0.0, "hole_mass_mₑ": 8.3, "hole_masses_by_direction_mₑ": {"in the ab plane": 8.8, "along c": 7.6}, "hole_density_of_states_mass_mₑ": 9.0, "effective_density_of_valence_states_at_300_K_per_cm3": 6.8e+20, "valence_top_at": "Γ", "distance_to_the_next_valence_band_of_its_spin_eV": 0.0}, "structure": {"cell": {"a": 8.19, "c": 10.177}, "sites": [["Fe", "2c", 0, 0, 0.1734], ["Fe", "2d", "1/3", "2/3", 0.276], ["Fe", "2d", "1/3", "2/3", 0.6234], ["C", "6g", 0.0106, 0.3368, 0.7438], ["O", "1a", 0, 0, 0], ["O", "2d", "1/3", "2/3", 0.4499], ["O", "6g", 0.085, 0.4995, 0.6896], ["O", "6g", 0.1017, 0.2483, 0.7517], ["O", "6g", 0.1574, 0.42, 0.2097]], "relaxed_in": "r²SCAN+U (U = 2.5 eV on Fe)", "starting_structure": "a calculated one from the Materials Project"}, "ground_state": {"method": "r²SCAN+U", "program": "dft", "energy_above_hull_meV_per_atom": 72, "magnetic_order": "antiferromagnetic"}, "notes_on_the_results": {"notes": ["The conduction band comes within 0.02 eV of its bottom at Γ too.", "Electrons, whose edge lies at M: 86 mₑ in the ab plane and 3800 along c, with a harmonic mean of 130. Their band comes within 0.02 eV of that edge at Γ, where the gap counts as direct. Their density-of-states mass, with all bands and valleys, is 28.0 mₑ. At the edge's own wavevector, the next band of its spin lies 0.06 eV higher. Among the states within 0.1 eV of the edge, that vertical distance falls to zero.", "Two bands of one spin meet at the valence top, to within 5 meV.", "The remaining notes are on the crystal's structure and ground state.", "The crystal's relaxation began in space group C2 with 33 atoms in the primitive cell, and ended within 0.03 Å of the higher symmetry of space group P321."], "on_the_method": {"known_error": "We have no test on magnets or on bands as narrow as its electrons' and holes', whose masses depend strongly on the functional and the U, and whose real carriers often hop as small polarons."}}, "run_times": {"this_property": ["r²SCAN+U single point with band energies, 6 runs (33 atoms, 72 k-points, spin-polarised): from 84 s (bands at 1 k-point) to 4.6 min (bands at 320 k-points) on 16 vCPUs (AMD EPYC), summing to 18 min.", "BoltzTraP2, band interpolation and Boltzmann transport (33 atoms, 24 bands, 342 irreducible k-points): 6 s on 4 vCPUs (AMD EPYC).", "Together these used 4.9 vCPU-hours."]}}